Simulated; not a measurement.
{"formula": "LiDyO2", "space_group": "P2_1/c", "property": "large polarons", "method": {"name": "r²SCAN, by Fröhlich's model and Feynman's solution of it, from the band masses, the Born charges and the vibrations at Γ", "program": "our DFT code", "known_error": "In our tests on six simple semiconductors and halides, the electrons' coupling lay within 20% of the value that follows from measurements in five (listed by Devreese, arXiv:cond-mat/0004497) and was half of it in CuCl (whose measured phonon we took from memory), and holes, edges of d or f bands and compounds of Pb, Bi or Po weren't tested; none of those tests used our PAW files with 4f in the core."}, "notes": ["With 4f held in the core, the band edges are those of the other electrons, and the real crystal may have a 4f level between them.", "Masses are in electron masses, at the polar phonons' energy from each band edge, and α is the Fröhlich coupling. The model leaves out short-range forces, which can trap a carrier whatever its α.", "Here k is in the reciprocal vectors of the cell that is given.", "The remaining notes are on the crystal's structure and ground state.", "A real form can lie above another if it is made at high pressure or temperature. DFT can also misrank two forms, as r²SCAN puts rutile above anatase, and hcp Co above bcc.", "Dy is calculated as trivalent, with its 4f electrons held in the core, so their moment and levels are left out. Its PAW file is pslibrary's, regenerated with an added f projector that was set by agreement with VASP.", "The gap in r²SCAN is usually too narrow, but the 4f levels that are left out, above all Pr's and Tb's, can really lie inside a wide gap, and make the real one narrower still."], "caution": "The crystal's structure or ground state is in some doubt; see the notes after the results.", "values": {"electron_frohlich_coupling": 1.93, "electron_polaron_binding_meV": 141, "electron_polaron_mass_m_e": 0.68, "hole_frohlich_coupling": null, "hole_polaron_binding_meV": null, "hole_polaron_mass_m_e": null, "mean_longitudinal_polar_phonon_meV": 71}, "structure": {"cell": {"a": 6.207, "b": 6.085, "c": 6.314, "beta": 119.75}, "sites": [["Li", "4e", 0.2018, 0.1594, 0.4251], ["Dy", "4e", 0.2696, 0.6321, 0.526], ["O", "4e", 0.0491, 0.6068, 0.7365], ["O", "4e", 0.4834, 0.1784, 0.1436]], "relaxed_in": "r²SCAN", "starting_structure": "a calculated one from the Materials Project"}, "ground_state": {"method": "r²SCAN", "program": "our DFT code", "energy_above_hull_meV_per_atom": 13, "magnetic_order_without_4f_moments": "none"}, "notes_on_the_results": {"notes": ["ε∞ is 3.49 and ε₀ is 12.0, and 1/ε∞ − 1/ε₀, as a mean over directions, is 0.202. The longitudinal polar modes that screen most lie between 50 and 87 meV.", "Electrons, at Γ: the conductivity mass is 0.47, and α uses ⟨√m⟩² = 0.47. Summed over the polar modes, α is 1.93, and with a mean phonon of 71 meV the length √(ħ/2mω) is 10.7 Å. The polaron is bound by 141 meV, and its mass is 0.68.", "Holes, at Γ: the conductivity mass is 1.6, and α uses ⟨√m⟩² = 2.2. Summed over the polar modes, α is 4.22, and with a mean phonon of 70 meV the length √(ħ/2mω) is 5.0 Å. The polaron is bound by 315 meV, and its mass is 11. With the band's anisotropy, the coupling is taken to add to the polaron's mass as α = 6.03 would in a round band. By direction and band, the masses run from about 0.77 to 10 or more, so one mass stands for them only roughly. The polaron's mass is unsure, since at so strong a coupling it rises steeply with any error in α, and the carrier may trap itself. None of these numbers for the holes counts as a value, since in r²SCAN another valley at a point near k = (0.48, 0.46, 0.04), or a flat stretch of the band, lies within 0.05 eV of their edge, and the model leaves that out.", "The remaining notes are on the crystal's structure and ground state.", "The crystal lies 13 meV per atom above another structure of this formula, one from the Materials Project in space group Pnma."]}, "run_times": {"this_property": ["Our DFT code, r²SCAN DFPT Γ-point phonons, permittivity and Born charges with their ground state (16 atoms, 48 k-points, 96-point k-mesh for the field's response in a reduced basis, 384-point k-mesh for the sum of the electric susceptibility): 6.0 min on 16 vCPUs (Intel Xeon).", "Our DFT code, r²SCAN single point with band energies (16 atoms, 48 k-points, bands at 105 k-points): 10 s on 16 vCPUs (Intel Xeon).", "Our DFT code, r²SCAN single point with band energies, 2 runs (16 atoms, 48 k-points): 13 s (bands at 8 k-points) and 15 s (bands at 20 k-points) on 4 vCPUs (Intel Xeon).", "Together these used 1.7 vCPU-hours."]}}